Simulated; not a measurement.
{"step": "CH3Cl* → CH3* + Cl*", "face": "D0₂₃-ZrAl₃(110)", "about": "Part of a network of reactions for the thermal atomic layer deposition of ZrAl3 on itself. The slab was cut from the crystal at rev-vdW-DF2's lattice (a = 4.007, c = 17.296 Å), and is 8.6 Å thick, with its lowest 57% of atoms held and Al outermost. In rev-vdW-DF2 it had the lowest surface energy of 26 endings of 5 low-index faces that aren't polar, each in its smallest cell, at chemical potentials midway between those of the film's equilibria with its two neighbouring solids. In rev-vdW-DF2's tests of this slab with Cl, CO and an adatom, a finer k-mesh than the energies' moved an energy of adsorption by up to 0.03 eV (1.9%), a wider cell (where the site was the same) by 0.01 eV (0.7%), and more held layers by 0.05 eV (3.6%), where the percentages are of those energies' mean size. The film is taken to be this form of the crystal, though it may grow in another, or be amorphous.", "method": "Plane-wave PAW DFT in our DFT code. rev-vdW-DF2 made the structures and vibrations, from starts that learned potentials proposed, and r²SCAN+rVV10, optB88-vdW and RPBE are single points on those structures. optB88-vdW is close kin to rev-vdW-DF2, so their agreement shows little, and RPBE has no dispersion, so it binds large fragments too weakly. A star marks what is adsorbed. Each fragment is alone in its cell on a clean face, where a film that grows is crowded and rough. Energies are electronic, with no zero-point energy unless they say so. The slab is Al66Zr18, with its lowest 48 atoms held, in a cell of 1.47 nm² by 25 Å, with a dipole correction. Its k-mesh is 2×2 shifted for structures and 3×3 shifted for energies, which are extrapolated from a Gaussian smearing of 0.2 eV. Each energy had a search for lower electronic states. rev-vdW-DF2's also tested for a magnet, and the other methods have spin only where it found one. Wavenumbers are with the slab held still, so by the reduced mass the stretch of a bond to one of its atoms is too low, by up to about half where that atom is much the lighter. Reactants and products are each at their lowest found, and apart, from runs that aren't among those timed here. Free molecules and solids were relaxed in rev-vdW-DF2 too, in cells and meshes of their own, and each method has one cutoff for them and the slab. Atoms count as bonded within 1.22 times the sum of their covalent radii plus 0.1 Å, and hollows of different stacking aren't told apart.", "search": "The learned potential PET-MAD began 18 scans and 40 guesses with the bonds half made, and refined the lowest, which it also tried at 24 other places. Another learned potential climbed from 32 copies of the lowest tops. DFT tried 3 of the lowest paths, and a lower one may exist. Moves between sites and conformers are taken to be faster than the step. One calculator jumped between all these structures, which is the likely cause of any warning on its trajectory's energy.", "known_errors": ["Against 15 barriers of small molecules on Ru, Rh, Ir and NiAl, derived from measurements (three are those of functionals that match molecular beams, one of them RPBE), the mean absolute error was 0.41 eV (46% of the mean size) in rev-vdW-DF2, 0.50 (55%) in r²SCAN+rVV10, 0.35 (39%) in optB88-vdW and 0.16 (18%) in RPBE. On average rev-vdW-DF2 put the 7 from the gas 0.56 eV (77%) too low, the 5 splittings on the surface 0.29 eV (31%) too low and the 3 recombinations 0.28 eV (22%) too high. In rev-vdW-DF2, 29 differences between them of over 0.2 eV (0.87 on average) were 58% off, and 86% had the right sign. So rev-vdW-DF2 missed our pass mark (0.2 eV and 25%, with differences under 50% off and 85% right in sign). RPBE met it. Trends between faces are barely tested. No measured case had a halogen, a precursor or a large ligand, or was on Mo or a silicide.", "A random 162 steps were searched again on PET-MAD alone, about three times as hard and from another seed. In rev-vdW-DF2 its top was over 0.1 eV lower (about 14% of a typical barrier) in 24, and that much higher in 11. Only 10 of the lower ones were converged saddles that lead to the products, and those were at most 0.5 eV lower.", "As a test of the program alone, VASP made r²SCAN+rVV10 single points on the same structures for 1099 steps of smaller fragments without spin. Its barriers differed from our DFT code's by a mean 0.004 eV (0.6% of their mean size), and by at most 0.03."], "outcome": "The top is a saddle that was converged on DFT's forces, with a negative curvature along its mode. DFT relaxations from its two sides gave the structures before and after it. Those could stop at 0.05 eV/Å, so either may be a shelf and no true minimum.", "top_above_the_reactants_eV": {"rev-vdW-DF2": 0.39, "r²SCAN+rVV10": 0.31, "optB88-vdW": 0.35, "RPBE": 0.35, "range": "0.08 eV, 23% of their mean size (0.08 eV without RPBE)"}, "top_above_the_free_molecule_eV": {"rev-vdW-DF2": 0.02, "r²SCAN+rVV10": -0.07, "optB88-vdW": -0.05, "RPBE": 0.36, "range": "0.43 eV, 344% of their mean size (0.09 eV without RPBE)", "signs": "differ, but only by RPBE's"}, "reaction_energy_eV": {"rev-vdW-DF2": -2.03, "r²SCAN+rVV10": -2.15, "optB88-vdW": -2.09, "RPBE": -1.95, "range": "0.20 eV, 10% of their mean size (0.12 eV without RPBE)", "signs": "agree"}, "rates": {"about": "By transition-state theory, at kT/h over the highest in free energy of the top and the two sides, with no tunnelling, diffusion or count of equivalent paths. Where two fragments meet, a constant is per site, and is to be multiplied by both coverages. The adsorbate's atoms vibrate harmonically on a rigid slab, with imaginary modes and those under 50 cm⁻¹ raised to that, which understates the entropy of what is loosely bound.", "°C": [200, 300, 400], "forward": {"rev-vdW-DF2_zero_point_change_to_the_top_eV": -0.1, "rev-vdW-DF2_prefactor_over_the_top_at_300_°C_per_s": "6.0e+12", "log10_rate_constant_per_s": {"rev-vdW-DF2": [9.6, 10.2, 10.7], "r²SCAN+rVV10": [10.4, 10.9, 11.3], "optB88-vdW": [10.0, 10.6, 11.0], "RPBE": [10.0, 10.6, 11.0], "range": [0.8, 0.7, 0.6], "range_without_RPBE": [0.8, 0.7, 0.6]}}, "backward": {"rev-vdW-DF2_zero_point_change_to_the_top_eV": -0.03, "rev-vdW-DF2_prefactor_over_the_top_at_300_°C_per_s": "4.0e+13", "log10_rate_constant_per_s": {"rev-vdW-DF2": [-11.9, -7.4, -4.2], "r²SCAN+rVV10": [-12.4, -7.8, -4.6], "optB88-vdW": [-12.1, -7.6, -4.4], "RPBE": [-10.6, -6.3, -3.3], "range": [1.8, 1.5, 1.3], "range_without_RPBE": [0.5, 0.4, 0.4]}}, "from_the_gas": {"about": "Of an ideal gas that is trapped at every collision, and then either leaves or takes this step, on 15 sites a nm².", "collisions_per_site_and_s_at_10_Pa": [11000.0, 10000.0, 9500.0], "log10_chance_per_collision": {"rev-vdW-DF2": [-1.4, -1.3, -1.2], "r²SCAN+rVV10": [-0.6, -0.6, -0.6], "optB88-vdW": [-0.8, -0.8, -0.7], "RPBE": [-5.1, -4.3, -3.8], "range": [4.5, 3.7, 3.2], "range_without_RPBE": [0.8, 0.7, 0.6]}}}, "in_rev-vdW-DF2": {"apart": {"CH3Cl*": "Cl to 1 Al", "CH3*": "C to 1 Al", "Cl*": "Cl to 2 Al"}, "along_the_path": {"before": {"eV_against_the_top_on_the_structures_mesh": -0.36, "parting_C1–Cl5_Å": 1.82, "bonded": "Cl to 1 Al"}, "top": {"eV_against_the_top_on_the_structures_mesh": 0.0, "parting_C1–Cl5_Å": 2.31, "bonded": "Cl to 2 Al"}, "after": {"eV_against_the_top_on_the_structures_mesh": -2.36, "parting_C1–Cl5_Å": 4.69, "bonded": "C to 1 Al; Cl to 2 Al"}}, "at_the_top": {"bonds_to_the_slab_Å": {"Cl5–Al(s)": [2.33, 2.75]}, "own_bonds_Å": {"C1–H2": 1.09, "C1–H3": 1.09, "C1–H4": 1.09}, "bader_charge_e": -0.62, "bader_charges_e": {"C1": -0.05, "H2": 0.04, "H3": 0.05, "H4": 0.04, "Cl5": -0.71}, "work_function_eV": {"clean": 4.21, "with_it": 4.06}, "moment_of_the_cell_μB": 0.59, "largest_move_of_a_slab_atom_Å": 0.08, "wavenumbers_cm-1": "303i 35 53 55 85 99 203 576 589 883 1373 1374 3016 3179 3180", "structure_Å": "C1 0.00 0.00 3.95; H2 -1.04 0.26 3.78; H3 0.53 0.55 4.73; H4 0.29 -1.04 3.79; Cl5 0.95 0.95 2.07; Al(s) 0.15 0.14 0.04; Al(s) 2.21 2.24 -0.01"}}, "notes": ["No barrier was sought between the gas and its adsorbed state."], "run_times": ["a search for a fragment's poses with the learned potential PET-MAD (89 atoms): 188 s on 16 vCPUs (Intel Xeon).", "a search for a step's saddles with the learned potential PET-MAD (89 atoms): 702 s on 16 vCPUs (AMD EPYC).", "rev-vdW-DF2 search for a saddle and its ends in our DFT code, with the learned potential PET-MAD choosing the steps, 3 runs (89 atoms): 319 to 2,400 s each on 16 vCPUs (AMD EPYC).", "rev-vdW-DF2 relaxation of a slab in our DFT code (84 atoms): 34 s on 16 vCPUs (Intel Xeon).", "rev-vdW-DF2 single point on a slab in our DFT code, with a search for lower electronic states, 4 runs (84 to 89 atoms): 63 to 435 s each on 16 vCPUs (AMD EPYC, Intel Xeon).", "r²SCAN+rVV10 single point on a slab in our DFT code, with a search for lower electronic states, 3 runs (84 to 89 atoms): 99 to 930 s each on 16 vCPUs (AMD EPYC, Intel Xeon).", "optB88-vdW single point on a slab in our DFT code, with a search for lower electronic states, 3 runs (84 to 89 atoms): 56 to 791 s each on 16 vCPUs (AMD EPYC, Intel Xeon).", "RPBE single point on a slab in our DFT code, with a search for lower electronic states, 3 runs (84 to 89 atoms): 31 to 385 s each on 16 vCPUs (AMD EPYC, Intel Xeon).", "searches for saddles and their ends with a learned potential, and not DFT (89 atoms): 45 s on one shared H100.", "rev-vdW-DF2 force constants of an adsorbate by finite differences in our DFT code, 2 runs (89 atoms): 596 to 670 s each on 16 vCPUs (AMD EPYC)."]}